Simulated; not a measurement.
{"formula": "K6HBr5", "space_group": "C2/m", "property": "band gap", "method": {"name": "HSE06, without phonons or spin–orbit coupling, but for the values that name the coupling", "program": "dft"}, "notes": ["HSE06's band edges were sought on its k-mesh, at points where the ground state's bands lie at or near their edges, and where its own levels pointed to a narrower gap. So a place that symmetry doesn't fix is usually taken from those bands, and is only rough.", "Coordinates of k are in the reciprocal axes of the conventional cell."], "structure": {"cell": {"a": 7.888, "b": 13.649, "c": 7.876, "beta": 109.56}, "sites": [["K", "4i", 0.2343, 0, 0.7591], ["K", "8j", 0.2373, 0.1577, 0.2393], ["H", "2a", 0, 0, 0], ["Br", "2d", 0, 0.5, 0.5], ["Br", "4g", 0, 0.334, 0], ["Br", "4h", 0, 0.1715, 0.5]], "relaxed_in": "r²SCAN+rVV10", "starting_structure": "a calculated one from the Alexandria database"}, "values": {"band_gap_eV": 4.81, "gap_type": "indirect", "valence_top_at": "near k = (0.52, 0, 0.15)", "conduction_bottom_at": "Γ", "least_direct_gap_eV": 4.95, "least_direct_gap_at": "Γ", "band_gap_with_spin_orbit_eV": 4.81}, "ground_state": {"method": "r²SCAN+rVV10", "program": "dft", "energy_above_hull_meV_per_atom": 18, "band_gap_eV": 4.24, "magnetic_order": "none"}, "notes_on_the_results": {"notes": ["Spin–orbit coupling doesn't change the gap in r²SCAN on this structure, and so is taken not to change HSE06's."], "on_the_method": {"known_error": "In our tests on ten ionic halides to which it gave 4 to 6 eV, HSE06 was 1.1 to 2.6 eV narrower than the measured band gap."}}, "run_times": {"this_property": ["HSE06 single point with band energies (12 atoms, 18 k-points, bands at 6 k-points): 23 s on 16 vCPUs (Intel Xeon).", "r²SCAN single point, 2 runs (12 atoms): 5 s (3×3×3 k-mesh) and 15 s (96 k-points) on 4 vCPUs (Intel Xeon).", "r²SCAN single point with band energies (12 atoms, 3×3×3 k-mesh, bands at 81 k-points): 9 s on 16 vCPUs (Intel Xeon).", "r²SCAN single point with band energies (12 atoms, 3×3×3 k-mesh, bands at 38 k-points): 13 s on 4 vCPUs (Intel Xeon).", "r²SCAN+SOC single point with band energies (12 atoms, 3×3×3 k-mesh, with a search for the band edges over many further k-points): 12 s on 16 vCPUs (Intel Xeon).", "Together these used 14 vCPU-minutes.", "Of these, the runs added for a study of the band edges with spin–orbit coupling (methods run: r²SCAN, r²SCAN+SOC) used 7.8 vCPU-minutes.", "A calculation may also rest on runs that weren't added for it."]}}